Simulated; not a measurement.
{"formula": "SrCaAg2Zn2", "space_group": "P-3m1", "property": "electric field gradients and quadrupole couplings", "method": {"name": "r²SCAN", "program": "dft", "known_error": "In our tests on 74 crystals, 83 quadrupole couplings of various elements lay typically 10% from the measured ones, and within 25% four times in five, though small ones can be far off."}, "notes": ["The gradients are for atoms at rest. Vzz is the tensor's principal value of largest size. A coupling is the size of eQVzz/h, for the isotope's tabulated quadrupole moment Q (Stone, IAEA, INDC(NDS)-0833, 2021)."], "caution": "Some of these results are doubtful; see the notes after them.", "values": {"sites": {"Sr": {"Vzz_1e21_V_per_m2": -3.61, "asymmetry": 0.0, "isotope": "87Sr", "quadrupole_coupling_size_MHz": 26.6, "highest_NQR_line_MHz": 4.44}, "Ca": {"Vzz_1e21_V_per_m2": null}, "Ag": {"Vzz_1e21_V_per_m2": 7.17, "asymmetry": 0.0}, "Zn": {"Vzz_1e21_V_per_m2": 6.0, "asymmetry": 0.0, "Vzz_axis": "along c", "isotope": "67Zn", "quadrupole_coupling_size_MHz": 17.7, "highest_NQR_line_MHz": 5.31}}}, "structure": {"cell": {"a": 4.574, "c": 8.006}, "sites": [["Sr", "1a", 0, 0, 0], ["Ca", "1b", 0, 0, 0.5], ["Ag", "2d", "1/3", "2/3", 0.2785], ["Zn", "2d", "1/3", "2/3", 0.7213]], "relaxed_in": "r²SCAN", "starting_structure": "a calculated one from the Alexandria database"}, "ground_state": {"method": "r²SCAN", "program": "dft", "energy_above_hull_meV_per_atom": 29, "magnetic_order": "none"}, "notes_on_the_results": {"notes": ["In 10²¹ V/m², Vzz comes out as −0.32 (asymmetry 0.00) at Ca. That isn't given as a value, since it changes much with the k-points.", "At Sr and Ag, a coarser mesh of k-points may change the gradient by up to a quarter, or by 0.04 × 10²¹ V/m² where it is small."]}, "run_times": {"this_property": ["r²SCAN single point with electric field gradients (6 atoms, 3,240 k-points): 12 s on 16 vCPUs (AMD EPYC).", "r²SCAN single point with electric field gradients (6 atoms, 1,536 k-points): 20 s on 4 vCPUs (AMD EPYC).", "Together these used 4.5 vCPU-minutes."]}}